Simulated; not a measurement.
{"formula": "Cr4ZnGaC2", "space_group": "P-6m2", "property": "electric field gradients and quadrupole couplings", "method": {"name": "r²SCAN", "program": "dft", "known_error": "In our tests on 74 crystals, none a known magnet or with a U, 83 quadrupole couplings lay typically 10% from the measured ones, but small ones can be far off, and in four salts with nearly degenerate d orbitals Fe's Mössbauer splittings were mostly 1.6 to 3 times too large."}, "notes": ["The gradients are for atoms at rest. Vzz is the tensor's principal value of largest size. A coupling is the size of eQVzz/h, for the isotope's tabulated quadrupole moment Q (Stone, IAEA, INDC(NDS)-0833, 2021). A site's number counts its element's sites in the structure's order.", "The gradients are those of the magnetic state, whose order, uneven filling of the orbitals or slight distortion can give a site a gradient or an asymmetry that the structure's symmetry forbids. Where it makes a site's atoms differ, the largest is given. An NQR line leaves out the hyperfine field of that order, which would split it.", "The remaining notes are on the crystal's structure and ground state.", "r²SCAN puts the magnetic metals Cr, Fe and Co too low in energy beside many of their compounds, so one that has been made can seem unstable, most of all where that element is among its competing phases.", "r²SCAN can give a metal moments that are too large, or that the real one lacks, and can choose the wrong order."], "caution": "Some of these results are doubtful; see the notes after them.", "values": {"sites": {"Cr1": {"Vzz_1e21_V_per_m2": 1.07, "asymmetry": 0.0, "isotope": "53Cr", "quadrupole_coupling_size_MHz": 3.9, "highest_NQR_line_MHz": 1.95}, "Cr2": {"Vzz_1e21_V_per_m2": 1.31, "asymmetry": 0.0, "isotope": "53Cr", "quadrupole_coupling_size_MHz": 4.77, "highest_NQR_line_MHz": 2.38}, "Zn": {"Vzz_1e21_V_per_m2": -10.0, "asymmetry": 0.0, "isotope": "67Zn", "quadrupole_coupling_size_MHz": 29.5, "highest_NQR_line_MHz": 8.85}, "Ga": {"Vzz_1e21_V_per_m2": -15.0, "asymmetry": 0.0, "Vzz_axis": "along c", "isotope": "69Ga", "quadrupole_coupling_size_MHz": 61.9, "highest_NQR_line_MHz": 31.0}, "C": {"Vzz_1e21_V_per_m2": 0.05, "asymmetry": 0.0}}}, "structure": {"cell": {"a": 2.955, "c": 12.641}, "sites": [["Cr", "2g", 0, 0, 0.3347], ["Cr", "2h", "1/3", "2/3", 0.1701], ["Zn", "1a", 0, 0, 0], ["Ga", "1d", "1/3", "2/3", 0.5], ["C", "2i", "2/3", "1/3", 0.2526]], "relaxed_in": "r²SCAN", "starting_structure": "a calculated one, made by putting other elements into a structure from the Materials Project or the Crystallography Open Database and relaxing it with the learned potential PET-OMat"}, "ground_state": {"method": "r²SCAN", "program": "dft", "energy_above_hull_meV_per_atom": 39, "magnetic_order": "ferrimagnetic", "kind_of_order_is_decided_in_this_method": false}, "notes_on_the_results": {"notes": ["By Löwdin's projections, Ga's p orbital along the axis of Vzz holds 1.02 electrons, and the two across it 0.62 each on average. These counts move charge from anions to cations, so they compare only between sites with like neighbours, and to about 0.03 electron. In our tests such counts followed large changes of a gradient, but not always those of about 10%.", "At Cr1, Cr2, Zn and C, a coarser mesh of k-points may change the gradient by up to a quarter, or by 0.04 × 10²¹ V/m² where it is small.", "The remaining notes are on the crystal's structure and ground state.", "The magnetic order is undecided, since the lowest states are too close to rank with confidence."]}, "run_times": {"this_property": ["r²SCAN single point with electric field gradients, 2 runs (8 atoms, spin-polarised): 29 s (2,205 k-points) and 63 s (5,488 k-points) on 16 vCPUs (AMD EPYC).", "r²SCAN single point (8 atoms, 1,296 k-points, spin-polarised): 99 s on 4 vCPUs (AMD EPYC).", "Together these used 31 vCPU-minutes."]}}